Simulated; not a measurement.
{"formula": "MnSb2F12", "space_group": "P-1", "property": "surface energy and band edges", "of": {"face": "(0 1 0)", "termination": "half a plane of F, with Sb at 1.04 Å, half a plane of F at 2.20 Å and Mn at 3.45 Å beneath it as cut"}, "method": {"name": "r²SCAN+U+rVV10 (U = 1.7 eV on Mn) on a slab, with HSE06 for the band edges that are marked so", "program": "dft", "known_error": "Magnets with a gap are untested, and on ten faces of other crystals ionisation energies were on average 0.8 eV too low in r²SCAN and 0.4 eV off in HSE06, and up to 1.7 and 1.1 too low. No slab in those tests had a U."}, "notes": ["The slab was started in the crystal's magnetic order, and no other was tried at the face.", "Layers, chains or molecules can stay where the learned potential left them, with forces under the limit, so the outer atoms' moves are unsure.", "The moments are sizes, for each element's outermost atoms, however deep those lie. Each is within a sphere whose radius is about 0.4 of its atom's shortest bond, so a change in that bond at the face changes the value by that alone.", "The cut isn't flat, but goes round some atoms.", "The cut breaks 4.7 Mn–F (2.12 Å) bonds per nm², for the two new faces together.", "With a U, the d or f electrons at a face may have several states, and no other was sought.", "The slab is bare and stoichiometric. A learned potential (PET-OMat) chose its cut and starting positions, from which r²SCAN+U+rVV10 relaxed it, with its middle held. A reconstruction may have been missed.", "The values leave out spin–orbit coupling.", "The remaining notes are on the crystal's structure and ground state.", "In our tests on five chlorides and bromides, the gap in r²SCAN with a U was up to 1.5 eV too narrow. We have tested no fluoride, whose gap may be several eV too narrow.", "r²SCAN+U+rVV10 can choose the wrong magnetic order, or give one to a crystal that really has none."], "caution": "Some of these results are doubtful; see the notes after them.", "structure": {"cell": {"a": 4.988, "b": 5.497, "c": 8.547, "alpha": 74.42, "beta": 89.86, "gamma": 63.13}, "sites": [["Mn", "1a", 0, 0, 0], ["Sb", "2i", 0.2569, 0.5153, 0.7292], ["F", "2i", 0.0337, 0.2583, 0.4536], ["F", "2i", -0.0037, 0.7292, 0.8657], ["F", "2i", 0.0651, 0.2728, 0.7939], ["F", "2i", 0.4473, 0.7432, 0.7125], ["F", "2i", 0.4737, 0.7334, 0.0646], ["F", "2i", 0.4651, 0.7369, 0.3706]], "relaxed_in": "r²SCAN+U+rVV10 (U = 1.7 eV on Mn)", "starting_structure": "a measured one from the Crystallography Open Database", "slab": {"atoms": 90, "thickness_A": 28.1, "surface_cell": {"a": 4.99, "b": 8.55, "gamma": 89.9}}}, "values": {"surface_energy_J_per_m2": 0.33, "ionisation_energy_eV": 9.61, "electron_affinity_eV": 6.11, "ionisation_energy_hse06_eV": 10.44, "electron_affinity_hse06_eV": 5.8, "gap_at_face_eV": 3.5, "tensile_surface_stress_averaged_over_directions_N_per_m": 0.1, "outer_atoms_move_out_from_slab_middle_A": {"F": {"least": 0.08, "greatest": 0.27}}, "moment_within_spheres_of_topmost_atoms_μB": {"Mn": 4.24}, "their_moment_within_spheres_in_the_crystal_μB": {"Mn": 4.28}}, "ground_state": {"method": "r²SCAN+U+rVV10", "program": "dft", "energy_above_hull_meV_per_atom": 0, "magnetic_order": "antiferromagnetic"}, "notes_on_the_results": {"notes": ["Relaxing moves F atoms by up to 1.7 Å, so the values are of a face that has rearranged, and may no longer end as it was cut.", "The remaining notes are on the crystal's structure and ground state.", "Its volume ends 7% smaller than in the measured structure from which it began. The calculation leaves out thermal and zero-point expansion."]}, "run_times": {"this_property": ["The learned potential PET-OMat, first guess at the structure, which DFT may not use (30 atoms): 9 s on 4 vCPUs (Intel Xeon).", "The learned potential PET-OMat, screening and relaxations of candidate slabs, 4 runs: from 2.3 min (at most 96 atoms, 1 face) to 8.2 min (at most 96 atoms, 11 faces) on 16 vCPUs, summing to 20 min.", "r²SCAN+U+rVV10 relaxation in a fixed cell, 8 runs (spin-polarised, cell with vacuum): from 31 s (60 atoms, 8 k-points, 4 steps) to 5.8 min (150 atoms, 4 k-points, 10 steps) on 16 vCPUs (AMD EPYC), summing to 20 min.", "r²SCAN+U+rVV10 single point, 15 runs (spin-polarised): from 14 s (30 atoms, 45 k-points) to 2.7 min (150 atoms, 10 k-points, cell with vacuum) on 16 vCPUs (AMD EPYC), summing to 17 min.", "r²SCAN+U+rVV10 single point with band energies, 6 runs (spin-polarised): from 10 s (30 atoms, 24 k-points, bands at 1 k-point) to 8.9 min (150 atoms, 10 k-points, bands at 22 k-points, cell with vacuum) on 16 vCPUs (AMD EPYC), summing to 24 min.", "HSE06 single point with band energies (30 atoms, 18 k-points, bands at 4 k-points, spin-polarised): 89 s on 16 vCPUs (AMD EPYC).", "HSE06 single point, 2 runs (60 atoms, 6 k-points, spin-polarised, cell with vacuum): 48 to 57 min each on 16 vCPUs (AMD EPYC).", "HSE06 single point, 2 runs (90 atoms, 3 k-points, spin-polarised, cell with vacuum): 49 to 82 min each on 32 vCPUs.", "Together these used 120 vCPU-hours.", "These runs were for 4 cuts of its faces together."]}}